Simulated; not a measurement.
{"formula": "Ca6GeO8", "space_group": "Fm-3m", "property": "large polarons", "method": {"name": "r²SCAN, by Fröhlich's model and Feynman's solution of it, from the band masses, the Born charges and the vibrations at Γ", "program": "dft", "known_error": "In our tests on six simple semiconductors and halides, the electrons' coupling lay within 20% of the value that follows from measurements in five (listed by Devreese, arXiv:cond-mat/0004497) and was half of it in CuCl (whose measured phonon we took from memory), and holes, edges of d or f bands and compounds of Pb, Bi or Po weren't tested."}, "notes": ["Masses are in electron masses, at the polar phonons' energy from each band edge, and α is the Fröhlich coupling. The model leaves out short-range forces, which can trap a carrier whatever its α.", "The remaining notes are on the crystal's structure and ground state.", "The gap in r²SCAN is typically 20 to 30% too narrow, by our tests."], "values": {"electron_frohlich_coupling": 1.9, "electron_polaron_binding_meV": 139, "electron_polaron_mass_m_e": 0.62, "hole_frohlich_coupling": 4.18, "hole_polaron_binding_meV": 318, "hole_polaron_mass_m_e": null, "mean_longitudinal_polar_phonon_meV": 72}, "structure": {"cell": {"a": 9.4}, "sites": [["Ca", "24d", 0, 0.25, 0.25], ["Ge", "4a", 0, 0, 0], ["O", "8c", 0.25, 0.25, 0.25], ["O", "24e", 0.2092, 0, 0]], "relaxed_in": "r²SCAN", "starting_structure": "a calculated one from the Alexandria database"}, "ground_state": {"method": "r²SCAN", "program": "dft", "energy_above_hull_meV_per_atom": 71, "magnetic_order": "none"}, "notes_on_the_results": {"notes": ["ε∞ is 3.37 and ε₀ is 11.6, and 1/ε∞ − 1/ε₀, as a mean over directions, is 0.210. The longitudinal polar modes that screen most lie at about 74 meV.", "Electrons, at Γ: the conductivity mass is 0.43, and α uses ⟨√m⟩² = 0.43. Summed over the polar modes, α is 1.90, and with a mean phonon of 72 meV the length √(ħ/2mω) is 11.2 Å. The polaron is bound by 139 meV, and its mass is 0.62.", "Holes, at X: the conductivity mass is 2.0, and α uses ⟨√m⟩² = 2.1, over 2 bands. Summed over the polar modes, α is 4.18, and with a mean phonon of 72 meV the length √(ħ/2mω) is 5.1 Å. The polaron is bound by 318 meV, and its mass is 7.2. With the band's anisotropy, the coupling adds to the polaron's mass, to first order, as α = 5.47 would in a round band. The bands' mixing, which is left out, would make the polaron heavier. By direction and band, the masses run from about 0.90 to 15 or more, so one mass stands for them only roughly. So heavy a carrier, with so short a length, may really be a small polaron, which this model doesn't describe. The band is no ellipsoid, and by a rough estimate its warping could change the polaron's mass by over a fifth. So the polaron's mass counts as no value. Another valley at Γ, 0.06 eV further from the gap, is left out.", "Each band within 0.12 eV of an edge is calculated out to 0.4 Å⁻¹ from it, and interpolated smoothly between the calculated directions. The conductivity mass is from the carriers' mean squared speed in those bands, by Boltzmann's weights. Their kT is set to two fifths of the phonons' energy, so that a parabolic band's current would be carried at that energy.", "For the coupling and the range of masses, a band is taken as a parabola in each direction, which understates α and the polaron's mass where it flattens further out. Where it doesn't reach the phonons' energy, the parabola is fitted where it comes nearest to that, and is rough. In the coupling, a split-off band counts by its Boltzmann factor at 300 K, or is left out if it's over 0.04 eV away and flat in some direction. A polaron's mass is the conductivity mass times the factor that Feynman's whole solution gives for the ellipsoid that best fits its band."]}, "run_times": {"this_property": ["r²SCAN DFPT Γ-point phonons, permittivity and Born charges with their ground state (15 atoms, 4×4×4 k-mesh, further k-points of its own for the field's response): 73 s on 4 vCPUs (Intel Xeon 6975P-C).", "r²SCAN single point with band energies, 4 runs (15 atoms, 4×4×4 k-mesh): from 7 s (bands at 2 k-points) to 18 s (bands at 56 k-points) on 4 vCPUs (AMD EPYC), summing to 49 s.", "Together these used 8.1 vCPU-minutes."]}}